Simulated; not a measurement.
{"formula": "Ba3Pd2Al9", "space_group": "Immm", "property": "optical response and colour of a metal", "method": {"name": "r²SCAN", "program": "dft", "known_error": "In our tests on 21 metals, its reflectance near 633 nm missed the measured one by 4 percentage points in the median, but by 19 to 28 in copper, TiN and AuAl₂, and in an earlier test by 38 in VN."}, "notes": ["The spectrum is that of independent particles, without local fields or spin–orbit coupling. The free electrons' damping isn't calculated, but taken as 0.1 eV. The transitions between bands are smeared by 0.1 eV, and their lifetimes, which would smooth peaks and dips, are left out.", "A reflectance is a flat surface's at normal incidence, and the colour is that of its mirror reflection in daylight. They and ε are means over polarisations. The film is free-standing and has that mean ε, and the sunlight is AM1.5G. The sphere is far smaller than the wavelength, and a value for a range is a mean over photon energy.", "The lowest plasmon is taken as the first energy at which ε₁ rises through zero with an ε₂ under 2, or under 5 if that zero is sharp. The strongest peak of energy loss can lie far higher. Over 8 eV ε₁ often grazes zero, so the plasmon can be many eV wide, and another zero could have counted. Its energy hasn't been tested against measurement."], "values": {"unscreened_plasma_energy_of_free_electrons_eV": 3.32, "least_unscreened_plasma_energy_over_polarisations_eV": 3.02, "polarisation_of_plasmon_and_onset": "along a", "lowest_plasmon_eV": 11.63, "interband_onset_eV": null, "reflectance_percent": {"450 nm": 55, "550 nm": 55, "633 nm": 55, "650 nm": 54}, "permittivity_at_633_nm": {"ε1": 0.93, "ε2": 22}, "interband_ε2": {"0.5 eV": 35, "0.75 eV": 35, "1 eV": 28, "1.25 eV": 24, "1.5 eV": 24, "2 eV": 22, "3 eV": 12, "5 eV": 6.0}, "colour_CIELAB": {"L*": 79, "a*": 0, "b*": 0, "C*": 0}, "sunlight_absorbed_by_an_opaque_piece_percent": 44, "daylight_through_a_10_nm_film_percent": 22, "width_of_hyperbolic_range_eV": 0.0, "absorption_of_a_small_sphere_in_water_um2_per_um3": {"400 to 700 nm": 16, "700 to 1350 nm": 5.6}, "mean_interband_ε2_from_800_to_2500_nm": 29}, "structure": {"cell": {"a": 4.387, "b": 11.87, "c": 12.816}, "sites": [["Ba", "2a", 0, 0, 0], ["Ba", "4i", 0, 0, 0.2935], ["Pd", "4h", 0, 0.2205, 0.5], ["Al", "2d", 0.5, 0, 0.5], ["Al", "8l", 0, 0.3007, 0.1064], ["Al", "8l", 0, 0.3046, 0.317]], "relaxed_in": "r²SCAN", "starting_structure": "a calculated one from the Alexandria database"}, "ground_state": {"method": "r²SCAN", "program": "dft", "energy_above_hull_meV_per_atom": 70, "magnetic_order": "none"}, "notes_on_the_results": {"notes": ["The free electrons' plasma energy is 3.32 eV (3.7 along a, 3.0 along b and 3.3 along c). The plasmon is given for light polarised along a, where the crystal conducts best. That polarisation's ε₁ first rises through zero at 0.70 eV, but with an ε₂ of 32 that is too damped to count as a plasmon. The lowest zero that is sharp, or has little loss, is the plasmon at 11.63 eV.", "For light polarised along a, the ε₂ of the transitions between bands is already over 1 at 0.3 eV, the lowest energy that is looked at, so no onset is given. A clear window, in which it stays under 1 just above the plasmon, is looked for only where the plasmon lies under 5 eV.", "At 633 nm, by axis, ε is −2.9 + 25i along a, 0.97 + 18i along b and 4.7 + 23i along c. Depending on the polarisation, it reflects 59% along a, 51% along b and 53% along c, a contrast of 8 points.", "The absorption of a small sphere of it in water has no strong, clear peak between 0.5 and 5 eV, but rises to 90 μm² per μm³ by 5 eV. The sphere's plasmon needs ε₁ near −3.5 and a small ε₂.", "From 0.52 eV to 1.17 eV, ε₁ is negative for one polarisation and positive for another, and that is the widest of several such stretches. But to count as hyperbolic it has to be larger in size than ε₂ in both, and no such range is 0.05 eV wide. Within that stretch it comes nearest at 0.68 eV, where ε is −0.70 + 32i along a, −8.7 + 36i along b and 10 + 45i along c."]}, "run_times": {"this_property": ["r²SCAN single point with independent-particle optics (14 atoms, 192 k-points, 166 bands, k·p interpolation between the k-points): 1.7 min on 4 vCPUs (AMD EPYC)."]}}